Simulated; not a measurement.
{"formula": "VF2", "space_group": "P4_2/mnm", "property": "relaxed structure and formation energy", "method": {"name": "r²SCAN+U (U = 1 eV on V)", "program": "dft", "known_error": "On oxides and halides with a U in our tests, it missed measured formation enthalpies by 0.03 eV per atom and volumes by 1% on average. Its competing phases and elements may have used any of our builds. Put on one zero, their energies agreed within 0.13 meV per atom in nine of ten, but about one magnetic run in fifty ended in another state."}, "notes": ["A learned potential took the relaxation's first steps, and DFT finished it. No distortion of lower symmetry was looked for, except any that an order of spins or orbitals brings, so the crystal may be unstable against one.", "The hull is built from a list of measured and predicted phases of these elements, in the same method. Most of those were relaxed by a learned potential and then loosely by DFT, which in a few left the potential's cell as it was.", "The energies of the metals with a U, and of O₂, F₂ and Cl₂, each have a shift that is fitted to measured formation enthalpies.", "In our tests on fluorides of Cr and Co, the method favoured the metal's higher valence by about 0.2 eV per metal atom, which bears on the energy above the hull.", "The formation energy is relative to V's fitted energy and F₂'s fitted energy.", "Its gap is called direct or indirect in the zone of the magnetic cell, which is twice as large as the crystal's primitive cell and folds its bands.", "In our tests on five chlorides and bromides, the gap in r²SCAN with a U was up to 1.5 eV too narrow. We have tested no fluoride, whose gap may be several eV too narrow.", "r²SCAN+U can choose the wrong magnetic order, or give one to a crystal that really has none."], "caution": "Some of these results are doubtful; see the notes after them.", "structure": {"cell": {"a": 4.825, "c": 3.224}, "sites": [["V", "2a", 0, 0, 0], ["F", "4f", 0.3043, 0.3043, 0]], "relaxed_in": "r²SCAN+U (U = 1 eV on V)", "before_relaxation": {"source": "a measured one from the Crystallography Open Database", "space_group": "P4_2/mnm", "cell": {"a": 4.803, "c": 3.235}, "sites": [["V", "2a", 0, 0, 0], ["F", "4f", 0.305, 0.305, 0]]}}, "values": {"formation_energy_eV_per_atom": -2.999, "energy_above_hull_meV_per_atom": 0, "band_gap_eV": 2.57, "gap_is_direct": false, "least_direct_gap_eV": 2.61, "density_g_per_cm3": 3.94, "volume_Å3_per_atom": 12.51, "magnetic_order": "antiferromagnetic", "kind_of_order_is_decided_in_this_method": true, "net_moment_μB_per_formula_unit": 0.0, "dimensions_of_bonding": 3, "is_polar": false, "nearest_neighbours_Å": {"V–F": 2.08}, "neighbours": {"V": "6 F (2 at 2.08 and 4 at 2.09 Å) [VF₆ octahedron, angles 79 to 101°]", "F": "3 V (1 at 2.08 and 2 at 2.09 Å)"}, "shortest_distances_of_other_pairs_Å": {"V–V": 3.22}, "lowest_mixture_of_other_formulas": [{"formula": "V2F5", "space_group": "C2/c", "share_of_atoms": 0.933, "formation_energy_eV_per_atom": -3.06, "structure_is_by_analogy": true}, {"formula": "V", "share_of_atoms": 0.067}], "energy_above_that_mixture_meV_per_atom": -142}, "measured": ["Measured at an unlisted temperature: a = 4.803 Å and c = 3.235 Å (Portugaliae physica 14, 71, 1983; COD 1536149). The relaxed volume is 0.6% larger. In the measured cell, the relaxed fractional coordinates put every atom within 0.01 Å of its measured place.", "The measured magnetic order is antiferromagnetic, in a spiral along the c axis, at 1.3 K, by neutron diffraction, on a powder and single crystals (Lau et al., Journal of Applied Physics, 1969).", "The measured Néel temperature is 7 K (quoted by Lau et al., Journal of Applied Physics, 1969).", "The measured direction of the moments is in the basal plane, in a spiral along the c axis, at 1.3 K, by neutron diffraction, on a powder and single crystals (Lau et al., Journal of Applied Physics, 1969).", "A real order can be non-collinear, or repeat over a longer distance than any of the few arrangements that are calculated.", "Measured: density 3960 kg/m³ (tetragonal).", "Measured: density 3960 kg/m³, or 3.96 g/cm³ (tetragonal).", "Measured: density 3.96 g/cm³ (293 K).", "Measured: volume 12.44 Å³/atom (diffraction)."], "notes_on_the_results": {"notes": ["Through its 6 F, V shares edges with 2 V, and corners with 8 V (V–F–V 130°).", "Another structure of this formula, one built by analogy with a form of MnF₂, in space group Pbcn, lies 11 meV per atom above the crystal.", "The relaxed crystal is itself among the listed phases, one from the Materials Project, and the Materials Project or the COD lists a sample in its space group.", "The lowest calculated mixture of competing phases rests on the fitted energy of V, with which that metal's compounds are usually off by 0.1 eV for each of its atoms, and seldom by over 0.3. Alloys and other metal-rich compounds of V are left out in r²SCAN+U, and one of them might lower the mixture.", "Occupations of the d shells' natural orbitals, out of 1 for each spin, with U = 1 eV on V: V, majority 1.00, 0.99 × 2, 0.11 × 2 and minority 0.10, 0.09, 0.03 × 3."]}, "run_times": {"relaxation_and_ground_state": ["r²SCAN+U single point, 16 runs: from 4 s (6 atoms, 175 k-points, light settings) to 18 s (24 atoms, 32 k-points, spin-polarised, light settings) on 4 vCPUs (AMD EPYC), summing to 2.5 min.", "r²SCAN+U single point (12 atoms, 256 k-points, spin-polarised): 11 s on 16 vCPUs (AMD EPYC).", "r²SCAN+U relaxation (6 atoms, 175 k-points, spin-polarised, 6 steps): 9 s on 4 vCPUs (AMD EPYC).", "r²SCAN+U relaxation (12 atoms, 72 k-points, spin-polarised, 5 steps): 8 s on 16 vCPUs (AMD EPYC).", "r²SCAN+U single point with band energies, 2 runs (12 atoms, 256 k-points, spin-polarised): 9 s (bands at 21 k-points) and 11 s (bands at 144 k-points) on 16 vCPUs (AMD EPYC).", "Together these used 21 vCPU-minutes."]}}